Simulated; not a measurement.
{"material": "La2H5", "space_group": "I4_1/amd (141)", "method": "Plane-wave PAW DFT in our DFT code, on a perfect, fully ordered crystal, which may really be disordered, or stable only at another pressure or temperature. The main method, r²SCAN, relaxed it at 0 K within its space group, and searched its primitive cell for a lower electronic or magnetic state. Its Fermi surface is in r²SCAN, PBEsol, LAK (the meta-GGA of Lebeda, Aschebrock and Kümmel), HSE06 and r²SCAN with spin–orbit coupling, all from that structure and any moments, with no further search. Spin–orbit coupling is left out unless it's named. The interpolated bands were cut into sheets at a row of energies, for a thermal mean at 295 K, and Chambers's formula was summed over the electrons' semiclassical orbits on them, without magnetic breakdown. Except in any section on phonons, the scattering isn't calculated. Every state is assumed to have either the same mean free path λ or the same relaxation time, whose size then cancels from the weak-field Hall coefficient.", "definitions": "The Hall tensor R is that of E = (R B) × J, and is negative for electrons. Its mean is a third of its trace. The Hall density is 1/|eR|, from that mean, and counts the carriers only for a single round pocket. ρλ is the resistivity times an equal path, and its mean is that of the mean conductivity. The Hall mobility is the size of the mean R over the mean resistivity, so in an anisotropic metal it mixes directions. It's left out where the anisotropy is extreme, or puts it above the mobility for every choice of axes. The ballistic conductance is per area of the named plane. x lies along a, y in the plane of a and b, and z at right angles to both.", "tests": "Our tests, as shares of a Hall tensor's largest component (or of 0.5e-10 m³/C, if that is more), for assumed scattering: in the main method, finer meshes and sheets moved about 4,000 metals' tensors at 0 K by a median 0.3%, about one in 100 by over 10%, and the worst by 56%. Our own sum over the triangles stands in for the orbits where the usual sheets failed, where ρλ differs over tenfold between directions, or where the tensors at 0 and 295 K lie very far apart. In PBEsol, VASP with BoltzTraP2 repeated 131 cells of up to 8 atoms within a median 2.5% for equal paths and 5% for equal times, though a tenth were over about 20% off, and the worst 73%. The finer settings moved the mean transverse magnetoresistance at 100 T nm by a median 0.3% of itself and up to 20%, where it's over 0.001%. HSE06's k-mesh is twice as coarse as the others', and neither it nor the phonons' meshes were tested.", "lab_check": "Our Hall coefficients missed their lab check, which was fixed beforehand for equal paths. In 15 nonmagnetic compounds at room temperature, two of them silicides and none an aluminide, the main method's differed from the measured ones by a median 59%, with one sign wrong, and 5 of 14 elements' signs were wrong too. For equal times the compounds' differed by 57%, with no sign wrong. With the phonons' own scattering they differed by 39%, with no sign wrong, in the 14 that gave a value. Most of the measurements are of films or were read off figures, and three doubtful ones were left out. Other studies of three of our worst misses, which we looked for only afterwards, differ from those used by up to tenfold and lie nearer to ours, so these figures may overstate our errors up to twofold.", "doubts": ["Some of these results are doubtful; see the notes after them."], "with_the_phonons'_scattering": "Its phonons weren't calculated, so its stability is unchecked too.", "Hall_coefficient_at_295_K_for_assumed_scattering_1e-10_m3_C": {"r²SCAN": {"equal_mean_free_paths": {"field along a": -5.8, "field along c": 8.66, "mean": -0.978}, "equal_relaxation_times": {"field along a": -0.696, "field along c": 17.2, "mean": 5.28}}, "PBEsol": {"equal_mean_free_paths": {"field along a": -3.85, "field along c": 2.2, "mean": -1.83}, "equal_relaxation_times": {"field along a": 0.316, "field along c": 12.8, "mean": 4.49}}, "LAK": {"equal_mean_free_paths": {"field along a": -6.44, "field along c": 11.3, "mean": -0.52}, "equal_relaxation_times": {"field along a": -0.981, "field along c": 19.0, "mean": 5.68}}, "HSE06": {"equal_mean_free_paths": {"field along a": -8.48, "field along c": 26.1, "mean": 3.06}, "equal_relaxation_times": {"field along a": -1.52, "field along c": 27.9, "mean": 8.29}}, "r²SCAN with spin–orbit coupling": {"equal_mean_free_paths": {"field along a": -5.84, "field along c": 8.86, "mean": -0.939}, "equal_relaxation_times": {"field along a": -0.668, "field along c": 17.4, "mean": 5.34}}}, "its_mean_for_equal_paths": {"sign": "The methods disagree on its sign.", "range_across_methods_1e-10_m3_C": 4.89, "as_percent_of_their_mean_size": 330.0, "equal_times_give_the_opposite_sign_in": ["r²SCAN", "PBEsol", "LAK", "r²SCAN with spin–orbit coupling"]}, "from_that_mean": {"HSE06": {"sign": "as of holes", "Hall_density_1e22_per_cm3": 2.04, "Hall_density_per_atom": 0.258, "Hall_mobility_for_each_nm_of_path_cm2_V_s": 0.677}}, "by_band_in_r²SCAN_for_equal_paths": {"about": "The bands near the Fermi level, upwards in energy, but for those with next to no part. Two that a screw axis sticks together on a face of the zone count as one.", "bands": [{"percent_of_the_conductivity": 41.8, "part_of_the_mean_Hall_coefficient_1e-10_m3_C": 9.37}, {"percent_of_the_conductivity": 58.2, "part_of_the_mean_Hall_coefficient_1e-10_m3_C": -10.3}]}, "magnetoresistance": {"about": "The rise of the resistivity in a field, in % and to no finer than 0.001, for equal paths. It depends only on the field times the path. A mean is over fields and currents along x, y and z. These values have no lab check. In PBEsol the program warned that the magnetoresistance hadn't converged for some directions of the field.", "transverse_mean": {"r²SCAN": {"100 T nm": 1.2, "1000 T nm": 34.0}, "PBEsol": {"100 T nm": 1.4, "1000 T nm": 37.0}, "LAK": {"100 T nm": 1.1, "1000 T nm": 33.0}, "HSE06": {"100 T nm": 0.99, "1000 T nm": 32.0}, "r²SCAN with spin–orbit coupling": {"100 T nm": 1.2, "1000 T nm": 34.0}}, "longitudinal_mean": {"r²SCAN": {"100 T nm": 0.27, "1000 T nm": 7.5}, "PBEsol": {"100 T nm": 0.3, "1000 T nm": 8.3}, "LAK": {"100 T nm": 0.25, "1000 T nm": 7.2}, "HSE06": {"100 T nm": 0.23, "1000 T nm": 6.2}, "r²SCAN with spin–orbit coupling": {"100 T nm": 0.27, "1000 T nm": 7.5}}, "in_r²SCAN_at_100_T_nm": {"field along x": {"current along x": 0.31, "current along y": 0.73, "current along z": 1.7}, "field along y": {"current along x": 0.73, "current along y": 0.31, "current along z": 1.7}, "field along z": {"current along x": 1.1, "current along y": 1.1, "current along z": 0.17}}}, "Fermi_surface": {"r²SCAN": {"rho_lambda_1e-16_ohm_m2": {"along a": 50.9, "along c": 27.5, "mean": 39.7}, "mean_speed_1e5_m_s": 4.26, "ballistic_conductance_1e15_S_m2": {"(001)": 0.229, "(100)": 0.157, "(110)": 0.147, "(101)": 0.185, "(111)": 0.169}}, "PBEsol": {"rho_lambda_1e-16_ohm_m2": {"along a": 45.9, "along c": 27.1, "mean": 37.2}, "mean_speed_1e5_m_s": 3.82, "ballistic_conductance_1e15_S_m2": {"(001)": 0.236, "(100)": 0.171, "(110)": 0.162, "(101)": 0.197, "(111)": 0.183}}, "LAK": {"rho_lambda_1e-16_ohm_m2": {"along a": 52.8, "along c": 27.7, "mean": 40.5}, "mean_speed_1e5_m_s": 4.44, "ballistic_conductance_1e15_S_m2": {"(001)": 0.226, "(100)": 0.152, "(110)": 0.142, "(101)": 0.181, "(111)": 0.165}}, "HSE06": {"rho_lambda_1e-16_ohm_m2": {"along a": 64.8, "along c": 28.2, "mean": 45.2}, "mean_speed_1e5_m_s": 5.56, "ballistic_conductance_1e15_S_m2": {"(001)": 0.217, "(100)": 0.127, "(110)": 0.119, "(101)": 0.16, "(111)": 0.144}}, "r²SCAN with spin–orbit coupling": {"rho_lambda_1e-16_ohm_m2": {"along a": 51.2, "along c": 27.5, "mean": 39.8}, "mean_speed_1e5_m_s": 4.26, "ballistic_conductance_1e15_S_m2": {"(001)": 0.229, "(100)": 0.156, "(110)": 0.147, "(101)": 0.184, "(111)": 0.169}}}, "at_0_K": {"Hall_coefficient_1e-10_m3_C": {"r²SCAN": {"equal_mean_free_paths": {"field along a": -7.58, "field along c": 14.2, "mean": -0.312}, "equal_relaxation_times": {"field along a": -0.92, "field along c": 19.4, "mean": 5.84}}, "LAK": {"equal_mean_free_paths": {"field along a": -7.87, "field along c": 16.4, "mean": 0.205}, "equal_relaxation_times": {"field along a": -1.22, "field along c": 21.0, "mean": 6.18}}, "HSE06": {"equal_mean_free_paths": {"field along a": -8.81, "field along c": 28.1, "mean": 3.51}, "equal_relaxation_times": {"field along a": -1.71, "field along c": 28.9, "mean": 8.5}}}, "largest_change_of_a_component_with_finer_meshes_and_sheets_in_r²SCAN": {"equal_mean_free_paths": {"1e-10_m3_C": 0.026, "percent_of_the_largest_component": 0.2}, "equal_relaxation_times": {"1e-10_m3_C": 0.01, "percent_of_the_largest_component": 0.1}}}, "copper_calculated_likewise": {"Hall_coefficient_at_295_K_1e-10_m3_C": {"with_the_phonons'_scattering": {"r²SCAN": -0.399, "PBEsol": -0.389, "RPBE": -0.477}, "equal_mean_free_paths": {"r²SCAN": -0.357, "PBEsol": -0.358, "LAK": -0.35, "HSE06": -0.375}, "equal_relaxation_times": {"r²SCAN": -0.452, "PBEsol": -0.453, "LAK": -0.444, "HSE06": -0.472}}, "transverse_magnetoresistance_at_100_T_nm_percent": {"r²SCAN": 0.027, "PBEsol": 0.027, "LAK": 0.027, "HSE06": 0.028}}, "structure_in_r²SCAN": {"conventional_cell": {"lengths_A": [5.5912, 5.5912, 11.3372], "angles_deg": [90.0, 90.0, 90.0]}, "primitive_vectors_A": [[-2.7956, 2.7956, 5.6686], [2.7956, -2.7956, 5.6686], [2.7956, 2.7956, -5.6686]], "fractional_sites": [["La", 0.2458, 0.2458, 0.0], ["La", 0.9958, 0.4958, 0.5], ["La", 0.5042, 0.0042, 0.5], ["La", 0.7542, 0.7542, 0.0], ["H", 0.75, 0.25, 0.5], ["H", 0.0, 0.0, 0.0], ["H", 0.875, 0.3946, 0.0196], ["H", 0.375, 0.8554, 0.9804], ["H", 0.1446, 0.625, 0.0196], ["H", 0.6054, 0.125, 0.9804], ["H", 0.875, 0.8554, 0.4804], ["H", 0.375, 0.3946, 0.5196], ["H", 0.6054, 0.625, 0.4804], ["H", 0.1446, 0.125, 0.5196]]}, "notes_on_the_results": {"doubts": ["The mean Hall coefficient's sign depends on the scattering: r²SCAN's for equal paths is the opposite of that for equal times, and so may be wrong.", "In r²SCAN its bands' parts of the mean Hall coefficient for equal paths nearly cancel, so unequal scattering could change even its sign."]}, "run_times": ["relaxation of the crystal in our DFT code, with no result as it ran out of memory: 362 s on 32 vCPUs (AMD EPYC).", "r²SCAN relaxation of the crystal, with a search for lower electronic states, in our DFT code (14 atoms): 96 s on one H100.", "r²SCAN Fermi sheets at 295 K, with their orbits in a magnetic field, in our DFT code (14 atoms): 92 s on 16 vCPUs (AMD EPYC).", "r²SCAN Fermi sheets at 0 K, with their orbits in a magnetic field, in our DFT code, 2 runs (14 atoms): 44 to 111 s each on 16 vCPUs (Intel Xeon).", "PBEsol Fermi sheets at 295 K, with their orbits in a magnetic field, in our DFT code (14 atoms): 87 s on 16 vCPUs (AMD EPYC).", "LAK Fermi sheets at 295 K, with their orbits in a magnetic field, in our DFT code (14 atoms): 80 s on 16 vCPUs (Intel Xeon).", "LAK Fermi sheets at 0 K, with their orbits in a magnetic field, in our DFT code (14 atoms): 40 s on 16 vCPUs (Intel Xeon).", "HSE06 Fermi sheets at 295 K, with their orbits in a magnetic field, in our DFT code (14 atoms): 589 s on 16 vCPUs (Intel Xeon).", "HSE06 Fermi sheets at 0 K, with their orbits in a magnetic field, in our DFT code (14 atoms): 215 s on 16 vCPUs (Intel Xeon).", "r²SCAN with spin–orbit coupling Fermi sheets at 295 K, with their orbits in a magnetic field, in our DFT code (14 atoms): 129 s on 16 vCPUs (AMD EPYC)."]}